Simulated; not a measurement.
{"formula": "MnIr5Al6", "space_group": "Cmmm", "property": "magnetic ground state among collinear orders", "method": {"name": "r²SCAN", "program": "dft", "known_error": "On metals of V to Ni other than oxides and halides in our tests, it told rightly whether a magnet has a net moment or is an antiferromagnet in 82 of 96, made strong magnets' net moments 14% too large on average, and gave moments to 13 of 22 that have no magnetic order. Its competing phases and elements may have used any of our builds. Put on one zero, their energies agreed within 0.13 meV per atom in nine of ten, but about one magnetic run in fifty ended in another state."}, "notes": ["The moments are spins alone, and a site's is that within a sphere whose radius is about 0.4 of its atom's shortest bond.", "The values with spin–orbit coupling rest on a further run, with no atom moved and the spins started along c. All the others leave it out.", "Plain r²SCAN's moments in the antiferromagnetic metals that we tested were about right where the measured ones are large, but 1 to 2 μB too high where those are about 2 μB or less. Plain r²SCAN also gives moments, small or large, to many metals that have no magnetic order."], "caution": "Some of these results are doubtful; see the notes after them.", "values": {"magnetic_order": "antiferromagnetic", "kind_of_order_is_decided_in_this_method": true, "net_moment_μB_per_formula_unit": 0.0, "site_moments_μB": {"Mn": [1.55, -1.55]}, "with_spin_orbit": {"sizes_of_spin_moments_μB": {"Mn": 1.63}}, "without_it_on_the_same_k_points": {"sizes_of_spin_moments_μB": {"Mn": 1.61}}, "list_of_orders": [{"order": "the ground state's order (spins opposed in none of the Mn–Mn pairs at 4.24 Å, all at 5.94 Å and all at 6.65 Å)", "energy_meV_per_magnetic_atom": -24}, {"order": "spins opposed in none of the Mn–Mn pairs at 4.24 Å, all at 5.94 Å and none at 6.65 Å", "energy_meV_per_magnetic_atom": -21}, {"order": "spins opposed in all of the Mn–Mn pairs at 4.24 Å, all at 5.94 Å and half at 6.65 Å", "energy_meV_per_magnetic_atom": -7.5}, {"order": "spins opposed in none of the Mn–Mn pairs at 4.24 Å, none at 5.94 Å and all at 6.65 Å", "energy_meV_per_magnetic_atom": -6.6}, {"order": "parallel spins", "energy_meV_per_magnetic_atom": 0}]}, "structure": {"cell": {"a": 4.241, "b": 12.605, "c": 5.941}, "sites": [["Mn", "2a", 0, 0, 0], ["Ir", "2d", 0, 0, 0.5], ["Ir", "4i", 0, 0.3348, 0], ["Ir", "4j", 0, 0.3318, 0.5], ["Al", "4l", 0, 0.5, 0.2468], ["Al", "8n", 0, 0.1639, 0.2447]], "relaxed_in": "r²SCAN", "starting_structure": "a calculated one from the Alexandria database"}, "ground_state": {"method": "r²SCAN", "program": "dft", "energy_above_hull_meV_per_atom": 41}, "notes_on_the_results": {"notes": ["By their coarse meshes of k-points, the list's energies can be several meV off.", "Spins are parallel out to 4.24 Å, and opposed in all of the Mn–Mn pairs at 5.94 Å and in all at 6.65 Å.", "This is the lowest state found from 11 collinear starts. The list's distances and energies, per Mn, are from rougher runs with fewer k-points, on the structure relaxed from parallel spins. With the full k-points, and relaxed only where that promised a gain, this state lies 33 meV per Mn below parallel spins. Relaxing this order promised next to no gain, so its structure is the one to which the parallel start relaxed. The list leaves out further states, from +12.2 up."]}}